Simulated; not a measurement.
{"formula": "V4Ru5In", "space_group": "P4/mmm", "property": "magnetocrystalline anisotropy and orbital moments", "method": {"name": "r²SCAN with spin–orbit coupling, in the projected form, by second variation, summed by tetrahedra", "program": "dft", "known_error": "On 20 ferromagnetic metals in our tests, given their measured structures and orders, it had the measured easy direction for 16 and the anisotropy constant within a factor of two for 10, but another order can reverse its sign. r²SCAN has no unique form for spins that can tilt. On 60 random magnets with small cells, in the DFT code but with smearing, older PAW data and coarser k-meshes, the spin–orbit part in its multicollinear form, which we trust less, differed from the projected form's by a median of 21%, and had the other sign for 6. In the projected form, second variation came within 10% of self-consistent runs for 56 of the 58 of those that had both."}, "notes": ["The anisotropy is for 0 K, and includes the dipolar energy. We haven't tested the orbital moments against measurements.", "An element's sites are numbered as they come in the structure.", "The remaining notes are on the crystal's structure and ground state.", "r²SCAN can give a metal moments that are too large, or that the real one lacks, and can choose the wrong order."], "caution": "The crystal's structure or ground state is in some doubt; see the notes after the results.", "structure": {"cell": {"a": 3.004, "c": 15.581}, "sites": [["V", "2g", 0, 0, 0.0962], ["V", "2g", 0, 0, 0.2907], ["Ru", "1c", 0.5, 0.5, 0], ["Ru", "2h", 0.5, 0.5, 0.1887], ["Ru", "2h", 0.5, 0.5, 0.3754], ["In", "1b", 0, 0, 0.5]], "relaxed_in": "r²SCAN", "starting_structure": "a calculated one from the Alexandria database"}, "values": {"anisotropy_constant_MJ_per_m3": 0.46, "anisotropy_energy_meV_per_magnetic_atom": 0.1, "easy_axis": "c", "direction_is_clear_of_the_k_point_error": true, "spin_magnetisation_T": 0.17, "orbital_moments_μB": {"spins along c": {"V1": -0.003, "V2": -0.005, "Ru1": 0.008, "Ru2": 0.013, "Ru3": 0.009}, "spins along a": {"V1": 0.001, "V2": -0.004, "Ru1": 0.008, "Ru2": 0.011, "Ru3": 0.011}}}, "ground_state": {"method": "r²SCAN", "program": "dft", "energy_above_hull_meV_per_atom": 6, "magnetic_order": "ferromagnetic", "kind_of_order_is_decided_in_this_method": false}, "notes_on_the_results": {"notes": ["Spin–orbit coupling is added to the collinear state by second variation. In r²SCAN the spin moments within atomic spheres are V1 0.67, V2 0.55, Ru1 −0.08, Ru2 −0.14, Ru3 −0.14 μB.", "The easy axis is c. Spins at right angles to it, along a, cost 0.100 meV per magnetic atom more, so K = 0.46 MJ/m³, to within about 0.11 from the k-points and how they are summed.", "In meV per magnetic atom, the energy along a less that along c is made of +0.052 from spin–orbit coupling in second variation with smearing, +0.049 from removing the smearing and −0.001 from the dipolar fields between the atoms (without a sample's shape). Half the change in each element's spin–orbit energy is V +0.001, Ru +0.046, In +0.003. That splits what two elements cause together equally between them, and would add up to the first part if second order were exact. The shares leave out what removing the smearing adds, so they are at best a rough guide to which element causes the anisotropy.", "Orbital moments are means over a site's atoms, projected on orthogonalised (Löwdin) atomic orbitals, in second variation, and positive where parallel to the atom's spin.", "The anisotropy field 2|K|/M would be 6.7 T and the hardness 4.45, but no field, magnetic hardness or energy product is given as a value where μ₀M is under 0.2 T.", "The dipolar part is summed over the spin density of the run without spin–orbit coupling. It leaves out each atom's field on itself, taking an atom to be all the points that lie nearest to it.", "In its projected form, r²SCAN sees the spin density only along the direction that is being tested, so a tilt of the spins away from that direction has no exchange field.", "The finest k-mesh has 7,776 points. The directions' energies are summed on it by tetrahedra, which have no smearing but converge more slowly with the k-mesh. The density, the spin and orbital moments and the elements' shares have a Gaussian smearing of 0.1 eV. The PAW data and the cutoff, of 495 eV, are the defaults of the DFT code.", "The remaining notes are on the crystal's structure and ground state.", "The magnetic order is undecided, since the lowest states are too close to rank with confidence."]}, "run_times": {"this_property": ["r²SCAN single point (10 atoms, 288 k-points, spin-polarised): 47 s on 4 vCPUs (Intel Xeon).", "NumPy and SciPy, dipolar sum over the spin density: 10 s on 4 vCPUs (Intel Xeon).", "r²SCAN single point with force-theorem magnetic anisotropy, continued from the converged state, 2 runs (10 atoms, 288 k-points, spin-polarised): 6.0 min (2,304-point k-mesh for the non-self-consistent bands) and 16 min (7,776-point k-mesh for the non-self-consistent bands) on 4 vCPUs (Intel Xeon).", "Together these used 91 vCPU-minutes."]}}